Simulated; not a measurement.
{"formula": "Y2ScCu2", "space_group": "P4/mbm", "property": "relaxed structure and formation energy", "method": {"name": "r²SCAN", "program": "dft", "known_error": "On alloys and other crystals with few anions or none in our tests, it missed measured formation enthalpies by 0.05 eV per atom and volumes by 1.5% on average. Its competing phases and elements may have used any of our builds. Put on one zero, their energies agreed within 0.13 meV per atom in nine of ten, but about one magnetic run in fifty ended in another state."}, "notes": ["DFT took every step of the relaxation. No distortion of lower symmetry was looked for, except any that an order of spins or orbitals brings, so the crystal may be unstable against one.", "The hull is built from a list of measured and predicted phases of these elements, in the same method. Most of those were relaxed by a learned potential and then loosely by DFT, which in a few left the potential's cell as it was.", "In our tests the cohesive energies of 22 transition metals missed by 0.4 eV per atom on average, and a compound carries its elements' errors in proportion.", "The states at the Fermi level are averaged over about 0.1 eV.", "The formation energy is relative to hcp Y (ferromagnetic in r²SCAN, unlike the real metal; the moments lower that metal by about 40 meV per Y atom), hcp Sc (ferromagnetic in r²SCAN, unlike the real metal; the moments lower that metal by about 40 meV per Sc atom) and fcc Cu.", "Our list of phases has no other structure of this formula, so none was compared.", "r²SCAN can give a metal moments that are too large, or that the real one lacks, and can choose the wrong order."], "caution": "Some of these results are doubtful; see the notes after them.", "structure": {"cell": {"a": 7.707, "c": 3.74}, "sites": [["Y", "4g", 0.1672, 0.6672, 0], ["Sc", "2b", 0, 0, 0.5], ["Cu", "4h", 0.3752, 0.8752, 0.5]], "relaxed_in": "r²SCAN", "before_relaxation": {"source": "a calculated one from the Alexandria database", "space_group": "P4/mbm", "cell": {"a": 7.809, "c": 3.644}, "sites": [["Y", "4g", 0.1694, 0.6694, 0], ["Sc", "2b", 0, 0, 0.5], ["Cu", "4h", 0.3764, 0.8764, 0.5]]}}, "values": {"formation_energy_eV_per_atom": -0.138, "energy_above_hull_meV_per_atom": 69, "cohesive_energy_eV_per_atom": 4.15, "band_gap_eV": 0.0, "states_at_fermi_level_per_eV_per_atom": 0.97, "unenhanced_sommerfeld_coefficient_mJ_per_K2_per_mol_of_atoms": 2.29, "density_g_per_cm3": 5.23, "volume_Å3_per_atom": 22.22, "magnetic_order": "ferromagnetic", "kind_of_order_is_decided_in_this_method": false, "net_moment_μB_per_formula_unit": 1.73, "dimensions_of_bonding": 3, "is_polar": false, "nearest_neighbours_Å": {"Cu–Cu": 2.72, "Y–Cu": 2.94, "Sc–Cu": 3.05}, "neighbours": {"Y": "6 Cu at 2.94 Å, 4 Sc at 3.43 Å and 3 Y (1 at 3.65 and 2 at 3.74 Å)", "Sc": "4 Cu at 3.05 Å, 8 Y at 3.43 Å and 2 Sc at 3.74 Å", "Cu": "1 Cu at 2.72 Å, 6 Y at 2.94 Å and 2 Sc at 3.05 Å"}, "lowest_mixture_of_other_formulas": [{"formula": "YCu", "space_group": "Pnma", "share_of_atoms": 0.6, "formation_energy_eV_per_atom": -0.242, "structure_is_from": "the Materials Project"}, {"formula": "Sc2Cu", "space_group": "Pnma", "share_of_atoms": 0.3, "formation_energy_eV_per_atom": -0.205, "structure_is_by_analogy": true}, {"formula": "Y", "share_of_atoms": 0.1}], "energy_above_that_mixture_meV_per_atom": 69, "lower_form_from_a_second_start": {"space_group": "P4/mbm", "cell": {"a": 6.92, "c": 4.604}, "sites": [["Y", "4g", 0.1735, 0.6735, 0], ["Sc", "2b", 0, 0, 0.5], ["Cu", "4h", 0.3764, 0.8764, 0.5]]}}, "notes_on_the_results": {"notes": ["A second start reached a lower form with another magnetic state, so the kind of order isn't decided.", "Started from a learned potential's guess instead, DFT relaxes the crystal into another form, with space group P4/mbm and 22.05 Å³ per atom, which is 17 meV per atom lower, and which the energy above the hull doesn't count. That form has no moments.", "Neighbours in that form: Y has 6 Cu (2 at 3.04 and 4 at 3.11 Å), 5 Y (1 at 3.40 and 4 at 3.62 Å) and 4 Sc at 3.44 Å. Sc has 4 Cu at 2.74 Å and 8 Y at 3.44 Å [cuboctahedron]. Cu has 1 Cu at 2.42 Å, 2 Sc at 2.74 Å and 6 Y (2 at 3.04 and 4 at 3.11 Å).", "The other values and the later notes are of the crystal, and not of that form."]}, "run_times": {"relaxation_and_ground_state": ["The learned potential PET-MAD, first guess at the structure, which DFT may not use (10 atoms): 10 s on 4 vCPUs (AMD EPYC).", "r²SCAN single point, 19 runs: from 9 s (10 atoms, 144 k-points, light settings) to 61 s (20 atoms, 72 k-points, spin-polarised, light settings) on 4 vCPUs, summing to 7.4 min.", "r²SCAN single point, 9 runs (spin-polarised): from 10 s (10 atoms, 144 k-points, light settings) to 69 s (40 atoms, 100 k-points) on 16 vCPUs, summing to 4.4 min.", "r²SCAN relaxation, 5 runs (spin-polarised): from 10 s (10 atoms, 160 k-points, 4 steps) to 89 s (40 atoms, 75 k-points, 5 steps) on 16 vCPUs (AMD EPYC), summing to 3.2 min.", "r²SCAN relaxation, 2 runs (10 atoms): 11 s (160 k-points, 2 steps) and 55 s (72 k-points, spin-polarised, 7 steps) on 4 vCPUs (Intel Xeon).", "r²SCAN single point (10 atoms, 160 k-points, spin-polarised, light settings): 84 s on 4 vCPUs (Intel Xeon).", "r²SCAN single point, 3 runs (spin-polarised, light settings): from 38 s (20 atoms, 96 k-points) to 1.9 min (40 atoms, 75 k-points) on 16 vCPUs (AMD EPYC), summing to 3.8 min.", "r²SCAN single point with band energies (10 atoms, 400 k-points, bands at 119 k-points, spin-polarised): 17 s on 16 vCPUs (AMD EPYC).", "Together these used 3.8 vCPU-hours."]}}